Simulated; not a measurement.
{"conductor": "Cu (fcc)", "boundary": "Σ19 (331)[1-10] symmetric tilt boundary", "disorientation_deg": 26.5, "series": ["The resistance of grain boundaries in Cu (fcc): symmetric tilt about [1-10]", "The resistance of the Σ19 (331)[1-10] symmetric tilt boundary in cubic conductors"], "method": "Landauer transmission at zero bias between two semi-infinite perfect crystals, from plane-wave PAW DFT in our DFT code, in r²SCAN, PBEsol and LAK (the meta-GGA of Lebeda, Aschebrock and Kümmel), all on one structure. The junction's potential comes from a slab of 130 atoms, with about 15 Å or more of each crystal, k-points that span 38 Å or more, a Gaussian smearing of 0.1 eV and no search for lower electronic states. The program then solved that slab again with Fermi–Dirac occupations at 300 K, on k-points that it chose for an error of 1% in the resistance (145 inequivalent ones in r²SCAN, where the table of runs counts the first run's). Each crystal's potential comes from a bulk run of its own. The plane waves fade out smoothly around 450 eV in r²SCAN, 360 eV in PBEsol and 570 eV in LAK. The conductance per area, G, is averaged over the electrons' energies at 300 K, with the atoms at rest, and is summed over 601 inequivalent k-points in r²SCAN, which the program refined. With G₁ and G₂ the perfect crystals' ballistic conductances, the specific resistance is 1/G − (1/G₁ + 1/G₂)/2, a formula that takes the arriving electrons' directions to be randomised. 1 fΩ m² is 10⁻¹⁵ Ω m².", "structure_found_by": "The clean boundary is flat, ordered and at 0 K. 4,883 trials on interatomic potentials, ranked by the learned potential PET-MAD, proposed its forms. r²SCAN relaxed the best in a periodic bicrystal, whose boundaries are about 12 Å apart, and this is the lowest that ended soundly, or the simplest that ties with it. It was then set between two perfect crystals at r²SCAN's lattice, which were held at the offset of that bicrystal's grains, and r²SCAN relaxed the 24 Å between them again, in a slab with about 7 Å or more of each.", "tests": "On 15 ordered grain boundaries in 11 conductors, 25 Å of each crystal in the slab changed the resistance by at most 0.5%. Relaxing a region about 10 Å thicker around each of those boundaries changed its resistance by at most 2%. As a second code, SIESTA with TBtrans repeated 200 of our smaller ordered boundaries in PBEsol, on the same structures and by the same formula. Of those, 95 had a guest, and 183 were drawn at random. It gave no result on 2 more. Our DFT code's whole resistance differed from SIESTA's by a median 1.3%, and by at most 20%.", "lab_check": "This method missed its lab check. As a share of what measured polycrystals show for each boundary crossed, which is itself uncertain by up to twofold, the median resistance of clean coincidence boundaries was about 90% in Al, 20% in Cu and 20% in Ni. Against less certain measurements it was about 50% in Au and 80% in Mo. Aluminium's coherent twin resisted 9 times as much as in its one measurement, in each of two programs. Earlier studies by this method missed too, as real boundaries in bulk metals resisted more than the calculated ones.", "results": {"r²SCAN": {"specific_resistance_fOhm_m2": 0.256, "conductance_per_fOhm_m2": 0.8921, "perfect_crystal's_ballistic_conductance_per_fOhm_m2": 1.16, "percent_of_channels_reflected": 22.8, "program's_estimate_of_the_k_sum's_error_in_the_conductance_percent": 0.4}, "PBEsol": {"specific_resistance_fOhm_m2": 0.253, "conductance_per_fOhm_m2": 0.8948, "perfect_crystal's_ballistic_conductance_per_fOhm_m2": 1.16, "percent_of_channels_reflected": 22.7, "program's_estimate_of_the_k_sum's_error_in_the_conductance_percent": 0.5}, "LAK": {"specific_resistance_fOhm_m2": 0.265, "conductance_per_fOhm_m2": 0.8839, "perfect_crystal's_ballistic_conductance_per_fOhm_m2": 1.15, "percent_of_channels_reflected": 23.4, "program's_estimate_of_the_k_sum's_error_in_the_conductance_percent": 0.5}}, "range_across_methods_as_percent_of_their_mean": 4.5, "resistivity_that_one_such_boundary_across_a_line_every_10_nm_would_add_uOhm_cm": {"r²SCAN": 2.56, "PBEsol": 2.53, "LAK": 2.65}, "the_boundary": {"about": "In r²SCAN, for the clean boundary in the periodic bicrystal. A bond joins atoms within 3.05 Å. An atom is disturbed if its neighbours lie, as a root mean square, over a tenth of the shortest bond from their places in either grain.", "lattice_constants_A": [3.576, 3.576, 3.576], "energy_J_m2": 0.893, "excess_volume_A3_per_A2": 0.22, "repeat's_area_A2": 27.9, "the_boundary's_plane_is": "a glide plane", "disturbed_atoms_per_nm2": 43.1, "net_bonds_missing_per_nm2": 21.5, "shortest_distances_A": {"bicrystal": {"Cu–Cu": 2.39}, "bulk": {"Cu–Cu": 2.53}}}, "its_electrons": {"method": "r²SCAN", "percent_reflected_at_0.15_eV_below_the_Fermi_level_at_it_and_0.15_eV_above": [22, 23, 24], "least_and_most_Bader_charge_e": {"between_the_crystals": {"Cu": [-0.03, 0.03]}, "in_the_lower_crystal": {"Cu": 0.0}}}, "structure": {"repeat_in_the_plane_A": [[2.5284, 0.0, 0.0], [0.0, 11.0209, 0.0]], "lower_crystal": {"fills_the_heights_below_A": -0.298, "vectors_A": [[-2.5284, 0.0, 0.0], [-1.2642, -5.5105, 0.0], [1.2642, 2.0302, 0.8203]], "atoms_A": [["Cu", 0.0, 2.755, 5.854]]}, "atoms_between_A": [["Cu", 1.264, 10.589, 0.11], ["Cu", 0.0, 5.074, 0.111], ["Cu", 0.0, 1.594, 0.932], ["Cu", 1.264, 7.109, 0.927], ["Cu", 1.264, 3.62, 1.754], ["Cu", 0.0, 9.145, 1.747], ["Cu", 0.0, 5.661, 2.566], ["Cu", 1.264, 0.149, 2.58], ["Cu", 1.264, 7.706, 3.382], ["Cu", 0.0, 2.164, 3.405], ["Cu", 0.0, 9.734, 4.22], ["Cu", 1.264, 4.203, 4.205], ["Cu", 1.264, 0.713, 5.071], ["Cu", 0.0, 6.264, 5.006], ["Cu", 0.0, 2.73, 5.857], ["Cu", 1.264, 8.304, 5.846], ["Cu", 1.264, 4.803, 6.614], ["Cu", 0.0, 10.305, 6.734], ["Cu", 0.0, 6.856, 7.445], ["Cu", 1.264, 1.268, 7.572], ["Cu", 0.0, 3.346, 8.242], ["Cu", 1.264, 8.868, 8.341], ["Cu", 1.264, 5.386, 9.022], ["Cu", 0.0, 10.915, 9.364], ["Cu", 0.0, 7.293, 9.937], ["Cu", 1.264, 2.014, 9.971], ["Cu", 0.0, 4.031, 10.622], ["Cu", 1.264, 9.203, 10.755], ["Cu", 1.264, 5.95, 11.648], ["Cu", 1.264, 0.439, 11.768], ["Cu", 1.264, 3.693, 12.66], ["Cu", 0.0, 9.542, 12.794], ["Cu", 1.264, 7.525, 13.444], ["Cu", 0.0, 1.782, 13.479], ["Cu", 0.0, 5.405, 14.051], ["Cu", 1.264, 10.897, 14.394], ["Cu", 1.264, 3.358, 15.075], ["Cu", 0.0, 8.856, 15.174], ["Cu", 1.264, 6.779, 15.843], ["Cu", 0.0, 1.346, 15.97], ["Cu", 0.0, 4.795, 16.681], ["Cu", 1.264, 10.314, 16.801], ["Cu", 0.0, 8.24, 17.558], ["Cu", 1.264, 2.794, 17.569], ["Cu", 1.264, 6.224, 18.344], ["Cu", 0.0, 0.754, 18.409], ["Cu", 0.0, 4.223, 19.195], ["Cu", 1.264, 9.713, 19.21], ["Cu", 1.264, 2.196, 20.033], ["Cu", 0.0, 7.675, 20.01], ["Cu", 0.0, 0.15, 20.849], ["Cu", 1.264, 5.66, 20.836], ["Cu", 1.264, 9.131, 21.661], ["Cu", 0.0, 3.635, 21.668], ["Cu", 0.0, 7.104, 22.483], ["Cu", 1.264, 1.598, 22.488], ["Cu", 1.264, 5.078, 23.305], ["Cu", 0.0, 10.585, 23.304]], "upper_crystal": {"fills_the_heights_above_A": 23.714, "vectors_A": [[2.5284, 0.0, 0.0], [1.2642, 5.5105, 0.0], [-1.2642, -2.0302, 0.8203]], "atoms_A": [["Cu", 0.0, 8.266, 17.561]]}}, "run_times": ["r²SCAN relaxation between two leads, in our DFT code (94 atoms): 16 s on one H200.", "r²SCAN transmission in our DFT code (130 atoms): 155 s on one H200.", "PBEsol transmission in our DFT code (130 atoms): 115 s on one H200.", "LAK transmission in our DFT code (130 atoms): 192 s on one H200."]}